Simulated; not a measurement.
{"formula": "ThOs2Ge2", "space_group": "I4/mmm", "property": "electric field gradients and quadrupole couplings", "method": {"name": "r²SCAN", "program": "dft", "known_error": "These runs use's own PAW data, which differ from the ground state's."}, "notes": ["The gradients are for atoms at rest. Vzz is the tensor's principal value of largest size. A coupling is the size of eQVzz/h, for the isotope's tabulated quadrupole moment Q (Stone, IAEA, INDC(NDS)-0833, 2021).", "Spin–orbit coupling is left out, which can move the gradients at and beside Th and Os. In our tests it moved some heavy elements' by next to nothing, and Bi's in Bi₂Se₃ by over half.", "We haven't compared a gradient at Th and Os with measurement, so the known error doesn't cover it."], "caution": "Some of these results are doubtful; see the notes after them.", "structure": {"cell": {"a": 4.305, "c": 9.925}, "sites": [["Th", "2a", 0, 0, 0], ["Os", "4d", 0, 0.5, 0.25], ["Ge", "4e", 0, 0, 0.3699]], "relaxed_in": "r²SCAN", "starting_structure": "a calculated one from the Materials Project"}, "values": {"sites": {"Th": {"Vzz_1e21_V_per_m2": -39.0, "asymmetry": 0.0, "isotope": "229Th", "quadrupole_coupling_size_MHz": 2929, "highest_NQR_line_MHz": 879}, "Os": {"Vzz_1e21_V_per_m2": 5.55, "asymmetry": 0.0, "Vzz_axis": "along c", "isotope": "189Os", "quadrupole_coupling_size_MHz": 115, "highest_NQR_line_MHz": 57.7}, "Ge": {"Vzz_1e21_V_per_m2": 5.78, "asymmetry": 0.0, "isotope": "73Ge", "quadrupole_coupling_size_MHz": 27.4, "highest_NQR_line_MHz": 4.56}}}, "ground_state": {"method": "r²SCAN", "program": "dft", "energy_above_hull_meV_per_atom": 11, "magnetic_order": "none"}, "notes_on_the_results": {"notes": ["By Löwdin's projections in the DFT code, Os's d orbitals hold 7.20 electrons, and dxy + dx²−y² − (dxz + dyz)/2 − dz² is −0.16, with z along the axis of Vzz. These counts move charge from anions to cations, so they compare only between sites with like neighbours, and to about 0.03 electron. A positive imbalance makes Vzz more positive, but uneven p orbitals, which aren't counted, often outweigh it.", "At Th and Ge, a coarser mesh of k-points may change the gradient by up to a quarter, or by 0.04 × 10²¹ V/m² where it is small."]}, "run_times": {"this_property": ["r²SCAN single point with electric field gradients (5 atoms, 4,500 k-points): 2.0 min on 4 vCPUs (Intel Xeon).", "r²SCAN single point with electric field gradients on a coarser k-mesh as a check (5 atoms, 2,025 k-points): 27 s on 4 vCPUs (Intel Xeon).", "r²SCAN single point (5 atoms, 972 k-points): 12 s on 4 vCPUs (AMD EPYC).", "Together these used 11 vCPU-minutes."]}}